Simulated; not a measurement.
{"formula": "Ni2RhIr2", "space_group": "C2/m", "property": "electric field gradients and quadrupole couplings", "method": {"name": "r²SCAN", "program": "our DFT code", "known_error": "These runs use our DFT code's usual PAW data, as the ground state did."}, "notes": ["The gradients are for atoms at rest. Vzz is the tensor's principal value of largest size. A coupling is the size of eQVzz/h, for the isotope's tabulated quadrupole moment Q (Stone, IAEA, INDC(NDS)-0833, 2021).", "Spin–orbit coupling is left out, which can move the gradients at and beside Ir. In our tests it moved some heavy elements' by next to nothing, and Bi's in Bi₂Se₃ by over half.", "The gradients are those of the magnetic state, whose order, uneven filling of the orbitals or slight distortion can give a site a gradient or an asymmetry that the structure's symmetry forbids. Where it makes a site's atoms differ, the largest is given. An NQR line leaves out the hyperfine field of that order, which would split it."], "caution": "Some of these results are doubtful; see the notes after them.", "structure": {"cell": {"a": 8.212, "b": 3.696, "c": 5.824, "beta": 134.04}, "sites": [["Ni", "4i", 0.3996, 0, 0.2017], ["Rh", "2a", 0, 0, 0], ["Ir", "4i", 0.1968, 0, 0.6004]], "relaxed_in": "r²SCAN", "starting_structure": "a calculated one from the Alexandria database"}, "values": {"sites": {"Ni": {"Vzz_1e21_V_per_m2": 0.35, "asymmetry": 0.8, "isotope": "61Ni", "quadrupole_coupling_size_MHz": 1.37, "highest_NQR_line_MHz": 0.755}, "Rh": {"Vzz_1e21_V_per_m2": 2.09, "asymmetry": 0.37}, "Ir": {"Vzz_1e21_V_per_m2": 2.93, "asymmetry": 0.91, "Vzz_axis": "along its bonds to Ir and Ni", "isotope": "191Ir", "quadrupole_coupling_size_MHz": 57.8, "highest_NQR_line_MHz": 32.6}}}, "ground_state": {"method": "r²SCAN", "program": "our DFT code", "energy_above_hull_meV_per_atom": 32, "magnetic_order": "antiferromagnetic", "kind_of_order_is_decided_in_this_method": false}, "notes_on_the_results": {"notes": ["By Löwdin's projections in our DFT code, Ir's d orbitals hold 7.90 electrons, and dxy + dx²−y² − (dxz + dyz)/2 − dz² is +0.10, with z along the axis of Vzz. These counts move charge from anions to cations, so they compare only between sites with like neighbours, and to about 0.03 electron. A positive imbalance makes Vzz more positive, but uneven p orbitals, which aren't counted, often outweigh it.", "The gradient at Ir is less sure than the known error says.", "The gradient at Ni is less sure than the known error says. In our repeats of gradients over 0.3 × 10²¹ V/m² that passed our other checks, our DFT code's and VASP's sizes differed by over a quarter at 17 of 48 sites of Ni, against 4% of the sites of most other elements.", "At Ni and Rh, a coarser mesh of k-points may change the gradient by up to a quarter, or by 0.04 × 10²¹ V/m² where it is small.", "Where the asymmetry is near 1, Vzz's sign and axis say little.", "The remaining notes are on the crystal's structure and ground state.", "The magnetic order is undecided, since the lowest states are too close to rank with confidence. DFT often gives a metal weak moments that the real one lacks, so this one's may not be real.", "We don't give the band gap with spin–orbit coupling, which is in doubt."]}, "run_times": {"this_property": ["Our DFT code, r²SCAN single point with electric field gradients (10 atoms, 3,000 k-points, spin-polarised): 4.0 min on 16 vCPUs (Intel Xeon).", "Our DFT code, r²SCAN single point with electric field gradients on a coarser k-mesh as a check (10 atoms, 1,536 k-points, spin-polarised): 2.5 min on 16 vCPUs (Intel Xeon).", "Our DFT code, r²SCAN single point (10 atoms, 648 k-points, spin-polarised): 73 s on 16 vCPUs (AMD EPYC).", "Together these used 2.1 vCPU-hours."]}}